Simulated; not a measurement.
{"formula": "GaV4Se8", "space_group": "F-43m", "property": "relaxed structure and ground state", "method": {"name": "PBE+D3", "program": "dft", "in_general": "The crystal is relaxed with density functional theory in a plane-wave PAW code, using PBE+D3, with spin. That is PBE, a GGA functional, with the D3(BJ) correction for dispersion forces. DFT starts from a learned potential's guess (PET-MAD or PET-OMat) where that lies near the starting structure, and from the starting structure too where the guess goes far. A few collinear magnetic orders are tried wherever a moment survives, and the relaxation keeps the starting symmetry unless such an order lowers it. All this is at 0 K, for perfectly ordered crystals, without zero-point energy, spin–orbit coupling or a Hubbard U.", "caveats": ["The ground state's runs didn't search the filling of the open d or f shell, so a state of lower energy, perhaps with a gap, may have been missed."]}, "structure": {"cell": {"a": 10.063}, "sites": [["Ga", "4a", 0, 0, 0], ["V", "16e", 0.3961, 0.3961, 0.3961], ["Se", "16e", 0.1377, 0.1377, 0.1377], ["Se", "16e", 0.6333, 0.6333, 0.6333]], "relaxed_in": "PBE+D3", "starting_structure": "a measured one from the Crystallography Open Database", "before_relaxation": {"space_group": "F-43m", "cell": {"a": 10.135}, "sites": [["Ga", "4a", 0, 0, 0], ["V", "16e", 0.3966, 0.3966, 0.3966], ["Se", "16e", 0.1363, 0.1363, 0.1363], ["Se", "16e", 0.6322, 0.6322, 0.6322]]}}, "values": {"volume_Å3_per_atom": 19.6, "density_g_per_cm3": 5.9, "formation_energy_eV_per_atom": -0.726, "band_gap_eV": 0.0, "magnetic_order": "ferromagnetic", "net_spin_moment_μB_per_formula_unit": 5.0, "largest_atomic_spin_moment_μB": 1.14}, "measured": ["Measured at an unlisted temperature: a = 10.135 Å (Haeuseler et al., International Journal of Inorganic Materials 3, 409, 2001; COD 1526225). The relaxed volume is 2.1% smaller. In the measured cell, the relaxed fractional coordinates put every atom within 0.03 Å of its measured place."], "notes_on_the_results": {"notes": ["Relaxed GaV₄Se₈: space group F-43m, 13 atoms in the primitive cell, 19.60 Å³ per atom, 5.90 g/cm³", "Neighbours: Ga has 4 Se at 2.40 Å [GaSe₄ tetrahedron]. V has 6 Se (3 at 2.42 and 3 at 2.64 Å) and 3 V at 2.96 Å [VSe₆ octahedron, angles 74 to 103°]. Se1 has 1 Ga at 2.40 Å and 3 V at 2.64 Å. Se2 has 3 V at 2.42 Å.", "Formation energy: −0.726 eV per atom, from α-Ga (space group Cmce), bcc V (space group Im-3m) and trigonal Se (space group P3_121).", "Magnetism: ferromagnetic, with a net moment of 5.00 μB per formula unit (μ₀M = 0.229 T). The moments within atomic spheres, whose radii are about 0.4 of each atom's shortest bond and so grow with it, are V 1.14, Se1 −0.05, Se2 −0.06 μB.", "This is the lowest state found from six collinear starts. On the structure relaxed from parallel spins, rougher runs with fewer k-points give the states these energies in meV per V, by the share of V–V pairs that are opposed: parallel, 0; none at 2.96 Å, 2/3 at 4.16 Å and 2/3 at 6.19 Å, +13.2; 2/3 at 2.96 Å, none at 4.16 Å and 2/3 at 6.19 Å (0.7 μB on V), +53; 2/3 at 2.96 Å, 2/3 at 4.16 Å and 2/3 at 6.19 Å (0.7 μB on V), +54. With the full k-points, and relaxed only where that promised a gain, the best other state lies 12.9 meV per V higher. The list leaves out further states, from +54 up.", "The V ions lie on a symmetry axis with their d level partly filled, and no run started from a Jahn–Teller distortion that alternates from ion to ion. So PBE+D3 could have missed a gap that needs such a distortion, or an order of the orbitals or charges.", "Band gap (PBE+D3): none, as the valence and conduction bands overlap, by at least 0.12 eV. The density of states at the Fermi level, averaged over about 0.1 eV, is 0.12 per eV per atom. Its spin polarisation is 99%, in favour of the minority spin. It is a half-metal: the majority spin has a gap of 0.86 eV, with the Fermi level 0.22 eV above the gap's lower edge."]}, "run_times": {"this_calculation": ["PBE+D3 single point, 9 runs: from 10 s (13 atoms, 4×4×4 k-mesh, spin-polarised) to 50 s (26 atoms, 64 k-points, spin-polarised, light settings) on 4 vCPUs, summing to 3.6 min.", "PBE+D3 single point, 3 runs (26 atoms, spin-polarised): from 25 s (64 k-points, light settings) to 54 s (192 k-points) on 16 vCPUs (AMD EPYC), summing to 2.1 min.", "PBE+D3 relaxation, 2 runs (spin-polarised): 17 s (13 atoms, 6×6×6 k-mesh, 6 steps) and 48 s (26 atoms, 72 k-points, 5 steps) on 16 vCPUs (AMD EPYC).", "PBE+D3 relaxation (13 atoms, 6×6×6 k-mesh, 5 steps): 20 s on 4 vCPUs (AMD EPYC).", "PBE+D3 single point (13 atoms, 5×5×5 k-mesh, spin-polarised, light settings): 76 s on 4 vCPUs (Intel Xeon).", "PBE+D3 single point with band energies, 2 runs (13 atoms, 432 k-points, spin-polarised): 22 s (bands at 47 k-points) and 48 s (bands at 132 k-points) on 16 vCPUs (AMD EPYC).", "PBE+D3 single point with band energies, 3 runs (13 atoms, 432 k-points, spin-polarised): from 28 s (bands at 11 k-points) to 36 s (bands at 15 k-points) on 4 vCPUs (AMD EPYC), summing to 94 s.", "s-dftd3, D3 dispersion energies at several volumes (13 atoms): 1 s on 4 vCPUs (AMD EPYC).", "Together these used 97 vCPU-minutes."]}}